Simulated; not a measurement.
{"material": "amorphous B₀.₇Al₀.₃O₁.₅ on monolayer WS₂", "family": "amorphous insulators on monolayer channels", "design": {"channel": "WS2", "host": "B", "guest": "Al", "share": 0.3, "nitrogen": 0}, "what": "one periodic stack of amorphous B₀.₇Al₀.₃O₁.₅ and monolayer WS₂, with two interfaces", "formula": "Al17W12B39H8O88S24", "method": "A stack is periodic, with one perfect trigonal prismatic sheet of 12 formula units between the two faces of a film of the insulator. The film was melted and quenched alone by the learned potential PET-MAD, with every mass set to 25 u, and four hydrogens on each face, which extra anions balance (two H₂O in an oxide). Restraints kept it within 21 Å, the anions apart, and each hydrogen on an anion near its face. That potential, with D3's dispersion, laid the sheet on the film and set the stack's height. Then r²SCAN+rVV10 relaxed its atoms for up to about eight steps at Γ, and r²SCAN at one other k-point lined up the sheet and the film's middle by the potentials at their atoms. The insulator's edges are medians over 6 cells of the glass alone, which PET-MAD quenched and r²SCAN relaxed. They are from PBE0 with 1/ε∞ of exact exchange, in one snapshot of PET-MAD's zero-point and 300 K vibrations. The sheet is cut from the 2H crystal, as r²SCAN+rVV10 relaxes that. Its edges are the free sheet's in HSE06, each moved as spin–orbit coupling moves r²SCAN's. The code is our DFT code, but for the crystal, the spin–orbit shifts and the glass's ε∞, which are VASP's.", "check_against_measurements": {"summary": "This method failed its check, against 20 barriers for holes by photoemission on MoS₂ and WS₂ of one or more layers. A change of insulator was 1.31 eV off (root mean square), where 0.5 was allowed and predicting no change gives 1.28. The values were 1.0 eV off, and the worst, one each of TiO₂ and ZnO, 2.5 eV. Three changes of channel on silica were 0.95 eV off, against 0.57. Six conduction edges by internal photoemission were from 0.4 eV too low to 1.4 eV too high. These figures are from before hydrogen was tethered to the anions in the melt. The channel's gap, which the barrier for electrons subtracts, is unchecked, as are the density, the permittivity and the bonds.", "properties": {}}, "caveats": ["The barriers rest on the dipoles of the film's faces, which the potential and the assumed amount of hydrogen set, and the standard errors leave that out. The potential feels no long-range field, and nothing keeps a film unpolarised. So a stack's barriers are for the film's middle, between faces whose own can differ by 2 eV. An insulator that is grown on a sheet may meet it quite differently, and its screening of the sheet's gap isn't included.", "A stack has a gap if r²SCAN gives it over 0.3 eV at its one k-point. The others are averaged in, and the mean is unsound if they are the majority.", "By our own rule, a cell is partly crystallised if its cations' strongest Bragg peak is over half a perfect crystal's. Glassy ones have 0.15 to 0.4 of it, and some lie between.", "The hybrid's gaps of these glasses can miss those of real films by about 2 eV either way. Silica's is 9.9 eV against a measured 8.9 (Afanas'ev and Stesmans, 2000).", "The quick quench leaves defects in some films, such as molecules of water, or silicon with under four anions."], "this_stack": {"electron_barrier_ev": 2.885, "hole_barrier_ev": 4.274, "r2scan_gap_at_one_k_point_ev": 2.497}, "mean_of_all_stacks": {"electron_barrier_ev": 2.328, "hole_barrier_ev": 4.826, "percent_with_a_gap": 100.0}, "partly_crystallised": false, "strongest_bragg_peak_of_the_cations": 0.147, "closest_pair_across_without_hydrogen": {"atoms": "S–O", "angstrom": 3.1}, "hydrogens_on_no_anion": 0, "oxygens_with_two_or_more_hydrogens": 1, "quench_ps": 14.4, "structure_from_learned_potential": {"lattice_angstrom": [[10.97, 0.0, 0.0], [-5.485, 9.5, 0.0], [0.0, 0.0, 27.627]], "sites_fractional": [["W", 0.1711, 0.6962, 0.0536], ["S", 0.838, 0.3619, 0.9967], ["S", 0.8383, 0.3623, 0.1099], ["W", 0.3381, 0.029, 0.0531], ["S", 0.0039, 0.695, 0.9969], ["S", 0.004, 0.696, 0.1095], ["W", 0.1713, 0.1957, 0.0535], ["S", 0.8374, 0.8617, 0.9976], ["S", 0.8377, 0.862, 0.1101], ["W", 0.338, 0.5285, 0.0538], ["S", 0.0047, 0.1951, 0.9969], ["S", 0.0047, 0.1958, 0.1102], ["W", 0.5043, 0.8619, 0.0535], ["S", 0.1711, 0.5297, 0.9978], ["S", 0.1704, 0.5286, 0.1096], ["W", 0.5041, 0.3614, 0.0537], ["S", 0.1704, 0.0287, 0.9968], ["S", 0.171, 0.0286, 0.1097], ["W", 0.6707, 0.6948, 0.0537], ["S", 0.3378, 0.3623, 0.9972], ["S", 0.3372, 0.362, 0.1103], ["W", 0.8381, 0.0289, 0.0536], ["S", 0.5044, 0.6949, 0.9971], ["S", 0.5042, 0.6957, 0.11], ["W", 0.6711, 0.1952, 0.0533], ["S", 0.3378, 0.8615, 0.9967], ["S", 0.338, 0.8632, 0.1095], ["W", 0.8373, 0.528, 0.0534], ["S", 0.5048, 0.1958, 0.9967], ["S", 0.5044, 0.1948, 0.11], ["W", 0.0041, 0.8619, 0.0533], ["S", 0.6706, 0.5284, 0.9972], ["S", 0.6712, 0.5286, 0.1102], ["W", 0.0039, 0.3612, 0.0534], ["S", 0.6716, 0.028, 0.9969], ["S", 0.6711, 0.0287, 0.11], ["O", 0.6516, 0.4988, 0.4324], ["O", 0.8724, 0.5579, 0.3423], ["Al", 0.0455, 0.6734, 0.3506], ["O", 0.8957, 0.86, 0.8257], ["B", 0.4864, 0.674, 0.7918], ["O", 0.2859, 0.4682, 0.6856], ["O", 0.8915, 0.5998, 0.4523], ["O", 0.9506, 0.8865, 0.5653], ["O", 0.8116, 0.3155, 0.3394], ["O", 0.8412, 0.3802, 0.2418], ["O", 0.697, 0.3477, 0.8395], ["Al", 0.6943, 0.1375, 0.5758], ["O", 0.7871, 0.9153, 0.8918], ["O", 0.5279, 0.5852, 0.3562], ["O", 0.9219, 0.2203, 0.3871], ["B", 0.2026, 0.8359, 0.7565], ["B", 0.299, 0.6738, 0.579], ["O", 0.2115, 0.0735, 0.2966], ["B", 0.2595, 0.673, 0.8032], ["O", 0.6609, 0.083, 0.2712], ["B", 0.8072, 0.3238, 0.8294], ["O", 0.4465, 0.5421, 0.6184], ["O", 0.1047, 0.7643, 0.496], ["O", 0.1432, 0.2685, 0.4586], ["B", 0.5663, 0.2952, 0.8204], ["O", 0.1678, 0.3589, 0.8187], ["O", 0.8036, 0.7146, 0.7346], ["Al", 0.9715, 0.3788, 0.5369], ["O", 0.0772, 0.427, 0.2244], ["Al", 0.8596, 0.801, 0.6163], ["B", 0.9816, 0.1571, 0.3615], ["O", 0.6623, 0.9701, 0.5599], ["O", 0.0409, 0.2681, 0.5342], ["O", 0.3657, 0.1773, 0.6342], ["O", 0.9639, 0.9026, 0.2902], ["Al", 0.6697, 0.1867, 0.4765], ["B", 0.1303, 0.1341, 0.7385], ["B", 0.0763, 0.3189, 0.2513], ["O", 0.2072, 0.5828, 0.8416], ["B", 0.2897, 0.635, 0.338], ["O", 0.0377, 0.1087, 0.8302], ["O", 0.0515, 0.1936, 0.7186], ["O", 0.1914, 0.1126, 0.6927], ["O", 0.1149, 0.8277, 0.7218], ["O", 0.177, 0.7173, 0.7823], ["B", 0.0479, 0.017, 0.5551], ["O", 0.6651, 0.5673, 0.7957], ["B", 0.6314, 0.9322, 0.5136], ["B", 0.0864, 0.2104, 0.5016], ["Al", 0.5377, 0.6493, 0.5491], ["O", 0.7809, 0.7325, 0.4641], ["O", 0.1412, 0.1044, 0.5966], ["B", 0.4764, 0.1846, 0.54], ["B", 0.1264, 0.6703, 0.5239], ["O", 0.2141, 0.4264, 0.8998], ["B", 0.8621, 0.9131, 0.3161], ["O", 0.022, 0.9863, 0.7568], ["B", 0.9853, 0.9856, 0.8047], ["O", 0.4606, 0.848, 0.2772], ["Al", 0.2189, 0.9256, 0.3896], ["O", 0.5186, 0.5037, 0.5186], ["B", 0.8908, 0.4106, 0.742], ["B", 0.7755, 0.6129, 0.4491], ["O", 0.5349, 0.1353, 0.5697], ["Al", 0.2231, 0.2349, 0.3022], ["O", 0.3144, 0.5381, 0.3151], ["O", 0.4018, 0.6862, 0.5497], ["O", 0.6083, 0.0049, 0.4787], ["B", 0.8216, 0.2571, 0.3851], ["O", 0.4184, 0.1503, 0.715], ["B", 0.2881, 0.1553, 0.5936], ["O", 0.1298, 0.2256, 0.3586], ["O", 0.676, 0.6868, 0.5998], ["O", 0.8599, 0.2834, 0.8675], ["O", 0.9263, 0.94, 0.6616], ["O", 0.7972, 0.4473, 0.7258], ["O", 0.0207, 0.6026, 0.2126], ["B", 0.9282, 0.2916, 0.6218], ["O", 0.9627, 0.411, 0.5981], ["Al", 0.1066, 0.3685, 0.6975], ["O", 0.8128, 0.7173, 0.8959], ["O", 0.7258, 0.8163, 0.3121], ["O", 0.0646, 0.5369, 0.5071], ["Al", 0.2178, 0.2149, 0.4158], ["O", 0.7877, 0.2574, 0.5251], ["B", 0.0997, 0.9469, 0.3042], ["B", 0.5733, 0.9662, 0.2941], ["B", 0.1487, 0.2305, 0.8105], ["O", 0.4028, 0.3356, 0.4214], ["O", 0.508, 0.1752, 0.7942], ["B", 0.1981, 0.4576, 0.8535], ["O", 0.9036, 0.7044, 0.6561], ["B", 0.4503, 0.8834, 0.3672], ["O", 0.0702, 0.0776, 0.5118], ["Al", 0.9691, 0.843, 0.7072], ["O", 0.2264, 0.2121, 0.775], ["O", 0.3502, 0.1813, 0.5492], ["B", 0.6983, 0.6817, 0.7673], ["Al", 0.6035, 0.7786, 0.3582], ["B", 0.7692, 0.423, 0.3419], ["O", 0.9624, 0.2313, 0.2793], ["O", 0.4035, 0.7366, 0.3666], ["B", 0.0302, 0.7037, 0.4554], ["O", 0.7961, 0.182, 0.6272], ["Al", 0.8105, 0.242, 0.2796], ["O", 0.3126, 0.7058, 0.2025], ["O", 0.5864, 0.9509, 0.3464], ["O", 0.6376, 0.804, 0.5031], ["O", 0.8994, 0.0206, 0.3493], ["O", 0.3177, 0.96, 0.7726], ["O", 0.3838, 0.9467, 0.3825], ["Al", 0.7796, 0.5675, 0.6928], ["Al", 0.0482, 0.1201, 0.6553], ["O", 0.6141, 0.7414, 0.7674], ["O", 0.5377, 0.2447, 0.494], ["O", 0.196, 0.0513, 0.4127], ["O", 0.4538, 0.5575, 0.8201], ["O", 0.3896, 0.3687, 0.3249], ["O", 0.0405, 0.2741, 0.6396], ["B", 0.3351, 0.5425, 0.6445], ["O", 0.3949, 0.7215, 0.7859], ["B", 0.9745, 0.465, 0.2265], ["O", 0.6169, 0.5181, 0.6664], ["B", 0.8339, 0.8338, 0.8712], ["O", 0.1231, 0.8524, 0.3314], ["B", 0.582, 0.5777, 0.6318], ["B", 0.5348, 0.4944, 0.8172], ["O", 0.2087, 0.7196, 0.5639], ["B", 0.408, 0.0952, 0.7608], ["O", 0.1647, 0.6236, 0.3344], ["Al", 0.5103, 0.3914, 0.4752], ["O", 0.4892, 0.361, 0.8315], ["O", 0.7416, 0.2575, 0.4209], ["O", 0.8717, 0.3432, 0.7864], ["O", 0.6327, 0.3751, 0.3434], ["O", 0.0981, 0.7478, 0.4108], ["O", 0.1907, 0.3042, 0.2514], ["B", 0.328, 0.1456, 0.6815], ["O", 0.6547, 0.8137, 0.4172], ["B", 0.6895, 0.7832, 0.4591], ["O", 0.2785, 0.6174, 0.6253], ["O", 0.0052, 0.4348, 0.7161], ["B", 0.4092, 0.5012, 0.3292], ["Al", 0.5375, 0.4295, 0.377], ["H", 0.2215, 0.7003, 0.2027], ["H", 0.4278, 0.8269, 0.2435], ["H", 0.945, 0.6229, 0.213], ["H", 0.2878, 0.6124, 0.2136], ["H", 0.8436, 0.6621, 0.878], ["H", 0.8129, 0.2794, 0.8973], ["H", 0.2358, 0.5033, 0.9215], ["H", 0.8146, 0.0017, 0.8745]]}, "structure_after_r2scan": {"lattice_angstrom": [[10.97, 0.0, 0.0], [-5.485, 9.5, 0.0], [0.0, 0.0, 27.627]], "sites_fractional": [["W", 0.1784, 0.733, 0.055], ["S", 0.8445, 0.3986, 0.9982], ["S", 0.8453, 0.3989, 0.1118], ["W", 0.3451, 0.066, 0.0549], ["S", 0.0113, 0.7327, 0.9982], ["S", 0.0118, 0.7328, 0.1118], ["W", 0.1782, 0.2325, 0.0552], ["S", 0.8452, 0.8992, 0.9986], ["S", 0.845, 0.8988, 0.1122], ["W", 0.3456, 0.5656, 0.0551], ["S", 0.0109, 0.2309, 0.9983], ["S", 0.0116, 0.2324, 0.1121], ["W", 0.5115, 0.8988, 0.0551], ["S", 0.1785, 0.566, 0.9985], ["S", 0.1775, 0.5649, 0.1111], ["W", 0.5117, 0.3989, 0.0554], ["S", 0.1781, 0.066, 0.9982], ["S", 0.1786, 0.066, 0.1119], ["W", 0.6785, 0.7322, 0.0551], ["S", 0.3455, 0.3987, 0.9984], ["S", 0.3449, 0.3991, 0.1121], ["W", 0.8449, 0.0654, 0.0554], ["S", 0.5122, 0.7324, 0.9982], ["S", 0.5118, 0.7322, 0.1119], ["W", 0.6781, 0.2321, 0.0552], ["S", 0.3452, 0.8993, 0.9981], ["S", 0.345, 0.8997, 0.1116], ["W", 0.845, 0.5656, 0.0551], ["S", 0.5119, 0.2327, 0.9983], ["S", 0.5115, 0.2319, 0.112], ["W", 0.0116, 0.8993, 0.0552], ["S", 0.678, 0.5651, 0.9985], ["S", 0.6787, 0.5657, 0.1121], ["W", 0.011, 0.398, 0.0548], ["S", 0.6785, 0.0657, 0.9984], ["S", 0.6779, 0.0654, 0.1121], ["O", 0.6535, 0.4846, 0.4331], ["O", 0.8842, 0.5498, 0.3376], ["Al", 0.0562, 0.6698, 0.3449], ["O", 0.8737, 0.865, 0.8255], ["B", 0.4847, 0.6654, 0.7946], ["O", 0.281, 0.4512, 0.6841], ["O", 0.8967, 0.5897, 0.4465], ["O", 0.9485, 0.8712, 0.5665], ["O", 0.814, 0.3049, 0.3389], ["O", 0.8483, 0.3768, 0.2423], ["O", 0.6953, 0.3358, 0.8386], ["Al", 0.6863, 0.1193, 0.5752], ["O", 0.7839, 0.9559, 0.8879], ["O", 0.5368, 0.5793, 0.3583], ["O", 0.9243, 0.2096, 0.3858], ["B", 0.2005, 0.8283, 0.7568], ["B", 0.2938, 0.653, 0.5764], ["O", 0.2106, 0.0718, 0.2931], ["B", 0.2557, 0.6631, 0.8035], ["O", 0.6746, 0.0748, 0.271], ["B", 0.7932, 0.2957, 0.8273], ["O", 0.4442, 0.5277, 0.6173], ["O", 0.1093, 0.7468, 0.4912], ["O", 0.1457, 0.2527, 0.4588], ["B", 0.5631, 0.2882, 0.8217], ["O", 0.1797, 0.3597, 0.8164], ["O", 0.8012, 0.7046, 0.7371], ["Al", 0.9644, 0.359, 0.5351], ["O", 0.0906, 0.4407, 0.2279], ["Al", 0.8566, 0.7868, 0.6176], ["B", 0.9878, 0.1511, 0.3595], ["O", 0.6557, 0.9521, 0.5599], ["O", 0.0322, 0.2469, 0.5326], ["O", 0.3633, 0.1721, 0.6339], ["O", 0.9659, 0.8892, 0.2879], ["Al", 0.664, 0.1677, 0.4753], ["B", 0.1279, 0.1232, 0.7386], ["B", 0.0908, 0.3285, 0.2516], ["O", 0.1988, 0.5732, 0.8418], ["B", 0.3063, 0.6375, 0.3365], ["O", 0.0349, 0.1105, 0.8283], ["O", 0.05, 0.1837, 0.7185], ["O", 0.1868, 0.0995, 0.6923], ["O", 0.1118, 0.8207, 0.7223], ["O", 0.1757, 0.7087, 0.7815], ["B", 0.045, 0.0017, 0.5555], ["O", 0.6659, 0.5613, 0.7998], ["B", 0.6263, 0.9138, 0.5135], ["B", 0.0834, 0.1922, 0.5008], ["Al", 0.5356, 0.632, 0.5495], ["O", 0.7828, 0.7153, 0.4666], ["O", 0.1377, 0.0914, 0.5964], ["B", 0.471, 0.1688, 0.5394], ["B", 0.1227, 0.6492, 0.5199], ["O", 0.1686, 0.3995, 0.8995], ["B", 0.8668, 0.9041, 0.3137], ["O", 0.0173, 0.9781, 0.7574], ["B", 0.9748, 0.9844, 0.8044], ["O", 0.4637, 0.8478, 0.28], ["Al", 0.2256, 0.9194, 0.3858], ["O", 0.5177, 0.4874, 0.5188], ["B", 0.8858, 0.3965, 0.7422], ["B", 0.7789, 0.5992, 0.4484], ["O", 0.5267, 0.1168, 0.5692], ["Al", 0.2299, 0.2358, 0.3005], ["O", 0.3316, 0.541, 0.3137], ["O", 0.4003, 0.6698, 0.548], ["O", 0.6017, 0.9855, 0.4785], ["B", 0.8221, 0.2444, 0.3842], ["O", 0.4149, 0.14, 0.7142], ["B", 0.2849, 0.146, 0.5932], ["O", 0.1365, 0.2219, 0.3578], ["O", 0.6736, 0.6723, 0.6003], ["O", 0.824, 0.2257, 0.8623], ["O", 0.9211, 0.9277, 0.662], ["O", 0.7926, 0.4353, 0.7272], ["O", 0.0233, 0.6104, 0.2207], ["B", 0.9217, 0.2771, 0.6207], ["O", 0.9577, 0.3952, 0.596], ["Al", 0.1013, 0.3562, 0.6967], ["O", 0.7516, 0.7298, 0.8939], ["O", 0.7295, 0.8072, 0.3119], ["O", 0.0561, 0.5147, 0.504], ["Al", 0.2208, 0.2047, 0.4144], ["O", 0.7801, 0.2381, 0.5243], ["B", 0.1042, 0.9422, 0.3008], ["B", 0.5829, 0.9625, 0.295], ["B", 0.1515, 0.2276, 0.8089], ["O", 0.4053, 0.3235, 0.4208], ["O", 0.5004, 0.1711, 0.7941], ["B", 0.1831, 0.445, 0.8532], ["O", 0.8984, 0.6913, 0.6582], ["B", 0.4618, 0.8815, 0.3673], ["O", 0.0674, 0.0595, 0.5116], ["Al", 0.9645, 0.8326, 0.7089], ["O", 0.2268, 0.2025, 0.7741], ["O", 0.3463, 0.1691, 0.5487], ["B", 0.6975, 0.6742, 0.7707], ["Al", 0.614, 0.7736, 0.3599], ["B", 0.7775, 0.4168, 0.3399], ["O", 0.9769, 0.2348, 0.2788], ["O", 0.4175, 0.7347, 0.3675], ["B", 0.0353, 0.6927, 0.45], ["O", 0.789, 0.1684, 0.6265], ["Al", 0.8206, 0.2369, 0.2784], ["O", 0.3163, 0.7268, 0.2059], ["O", 0.5991, 0.9501, 0.3475], ["O", 0.6369, 0.7878, 0.5033], ["O", 0.908, 0.0162, 0.3452], ["O", 0.3145, 0.9525, 0.7731], ["O", 0.3924, 0.9425, 0.3816], ["Al", 0.7744, 0.5573, 0.6957], ["Al", 0.0438, 0.1075, 0.6557], ["O", 0.6108, 0.7308, 0.7692], ["O", 0.5337, 0.2281, 0.4934], ["O", 0.1971, 0.0409, 0.4096], ["O", 0.4558, 0.5538, 0.8249], ["O", 0.3976, 0.3649, 0.3248], ["O", 0.0334, 0.2592, 0.639], ["B", 0.3295, 0.5237, 0.6428], ["O", 0.3913, 0.7099, 0.7871], ["B", 0.9823, 0.471, 0.2301], ["O", 0.6117, 0.5093, 0.6693], ["B", 0.805, 0.8542, 0.8696], ["O", 0.1345, 0.8505, 0.327], ["B", 0.5789, 0.5649, 0.6329], ["B", 0.5356, 0.4896, 0.8217], ["O", 0.2029, 0.6969, 0.5604], ["B", 0.4037, 0.0877, 0.7608], ["O", 0.1833, 0.6289, 0.3317], ["Al", 0.5104, 0.3773, 0.4749], ["O", 0.489, 0.3553, 0.8355], ["O", 0.7398, 0.2394, 0.4202], ["O", 0.8677, 0.3254, 0.7858], ["O", 0.6418, 0.3734, 0.343], ["O", 0.1031, 0.7413, 0.4059], ["O", 0.2053, 0.3137, 0.2505], ["B", 0.3246, 0.1364, 0.6812], ["O", 0.6744, 0.812, 0.4179], ["B", 0.6965, 0.7717, 0.4603], ["O", 0.2697, 0.5941, 0.6223], ["O", 0.9994, 0.4217, 0.7153], ["B", 0.421, 0.499, 0.3294], ["Al", 0.5413, 0.4196, 0.3769], ["H", 0.2253, 0.7218, 0.2073], ["H", 0.4227, 0.8229, 0.2466], ["H", 0.944, 0.6253, 0.2193], ["H", 0.2894, 0.629, 0.2113], ["H", 0.775, 0.6654, 0.8785], ["H", 0.7716, 0.214, 0.8915], ["H", 0.1754, 0.4695, 0.9222], ["H", 0.8267, 0.045, 0.8708]]}, "definitions": "The barrier for holes is the channel's valence edge less the insulator's, and that for electrons is the insulator's conduction edge less the channel's. By our own rule, the glass's valence edge passes over one filled level for every 20 anions, which in oxides usually puts it 0.2 to 0.7 eV under the highest, and with nitrogen can put it further. Its conduction edge passes over up to as many empty levels that are spread over fewer than ten atoms.", "run_times": ["r²SCAN and HSE06 on the channel in our DFT code, 2 runs (3 to 12 atoms): 22 to 28 s each on 16 vCPUs (AMD EPYC, Intel Xeon).", "melt, quench and vibrations of the glass with PET-MAD, 6 runs (125 atoms): 2,327 to 3,425 s each on 4 vCPUs (AMD EPYC).", "r²SCAN relaxation of the glass in our DFT code, 6 runs (125 atoms): 206 to 721 s each on 16 vCPUs (AMD EPYC, Intel Xeon).", "levels of the glass in our DFT code, once with HSE06 and twice with dielectric-dependent PBE0, 6 runs (125 atoms): 221 to 334 s each on 16 vCPUs (AMD EPYC).", "melt and quench of the film with PET-MAD, 16 runs (152 atoms): 1,236 to 3,386 s each on 4 vCPUs (AMD EPYC, Intel Xeon).", "relaxation of the sheet on the film with PET-MAD and D3, 16 runs (188 atoms): 321 to 999 s each on 4 vCPUs (AMD EPYC, Intel Xeon).", "r²SCAN+rVV10 relaxation of the stack in our DFT code, 16 runs (188 atoms): 51 to 105 s each on 16 vCPUs (AMD EPYC)."]}